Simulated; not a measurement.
{"material": "amorphous SiO₂/largely crystalline HfO₂ with an oxide layer of 50% B and 50% V", "family": "dipole layers between amorphous silica and largely crystalline hafnia", "design": {"dopant": "B", "codopant": "V", "share": 50}, "added_cations_1e14_per_cm2": {"B": 3.63, "V": 3.63}, "method": "Learned potentials made this structure. NEP89 quenched the two films, and PET-MAD relaxed them, and then, with every mass set to 25 u, melted the middle of the stack at 5000 K, held it at 3200 K for 4.5 ps, cooled it to 1400 K in 9 ps and then to 100 K, and relaxed it. r²SCAN at 500 eV (PAW, Γ point, dipole correction) then relaxed it for up to 12 steps, towards 0.12 eV/Å. Atoms tagged 0 stayed where the potentials put them, and those tagged 2 moved as one body. The undoped stacks' and crystalline oxides' values were calculated beforehand in the DFT code, with the same PAW files. A threshold shift is the vacuum step of a blank, which is the same stack with a layer of HfO₂, less this stack's.", "check_against_measurements": "This method missed its check: for six elements, differences between mean shifts were 0.32 V off, where 0.25 was allowed and predicting no change gives 0.44. That supports a large change's direction, and not its size. The other quantities are unchecked. No measured shift was compared for B. No measured shift was compared for V.", "limits": "There is no silicon channel, gate metal or fixed charge, and the layer was put at the interface by hand. The potentials have no explicit long-range electrostatics. PET-MAD's energies favour large dipoles more than r²SCAN's do, so it probably exaggerates differences between layers. The slab's free faces can set its gap. The melt's height is fixed by an assumed volume for each oxide, which the added thickness mostly repeats.", "note": "This is one small glass. Its step scatters from glass to glass by 0.6 to 1.2 V, depending on the layer, so only the mean of many is a prediction. A state's shares are as the DFT code divides it among the atoms, and another division would give other shares.", "zero_of_the_shifts": "The blank only adds HfO₂ to HfO₂, which should shift nothing, yet its vacuum step lies 0.26 ± 0.05 V from that of the stack with no layer, for an unknown cause. So the zero of these shifts is unsure by about that much, and those from the blank were mostly more negative than the measured ones. This layer's mean shift is negative from the blank and positive from the stack with no layer, so the calculation doesn't show which way it moves a threshold.", "threshold_shift_of_all_cells_V": {"mean": -0.164, "standard_error": 0.074, "cells": 119, "mean_from_the_stack_with_no_layer": 0.111}, "r2SCAN": {"vacuum_step_hafnia_less_silica_eV": -2.866, "slab_gap_eV": 0.975, "highest_filled_state_shares": {"O": 0.95, "Si": 0.04, "Hf": 0.01, "B": 0.0, "V": 0.01}, "lowest_empty_state_shares": {"O": 0.22, "Si": 0.0, "Hf": 0.03, "B": 0.0, "V": 0.75}, "threshold_shift_V": 2.093, "largest_force_left_eV_per_angstrom": 0.077, "dopants": {"B": {"effective_coordination_number": 2.94, "oxygen_bond_angstrom": 1.37, "share_of_its_oxygens_on_Si": 0.09, "share_of_its_oxygens_on_Hf": 0.82}, "V": {"effective_coordination_number": 4.11, "oxygen_bond_angstrom": 1.75, "share_of_its_oxygens_on_Si": 0.17, "share_of_its_oxygens_on_Hf": 0.61}}, "Si_O_Si_bridges": 45, "oxygens_on_one_Si": 6, "O_O_bonds": 0}, "structure_from_the_learned_potentials": {"cell_angstrom": [10.5, 10.5, 29.0], "elements": "O O O O O O Si O O O O Si O Si O O O O O O Si Si O O O Si O O Si Si O O Si O O O Si Si O O O Si O Si O Si O O O O O Si Si Si O O Si Si O Si O Si O Si O O O Si O O O Si O O O Hf O O O Hf Hf Hf O O O Hf Hf O O O O O O O O O O O Hf O O Hf O Hf O Hf O O Hf Hf O O Hf O O Hf Hf Hf O O O O O Hf Hf Hf O O O O O O Hf O O O Hf Hf O O Hf Hf O O O O O O B O O O V O O O V O B B V O O O O V B O", "tags": "100011010110110101000100011010111101001101001011100110001101101100100010121122221211212212122221111112212112212121122112222121111212211211122212111111111111111111111111", "positions_angstrom": [[0.378, 3.233, 11.382], [0.661, 9.747, 8.054], [6.392, 0.08, 5.79], [7.056, 6.276, 7.679], [9.199, 1.332, 11.676], [6.566, 4.498, 9.561], [3.548, 4.322, 8.301], [1.739, 9.232, 10.497], [1.014, 5.761, 5.431], [10.111, 9.463, 12.123], [5.853, 7.848, 12.597], [2.032, 4.522, 5.73], [3.778, 6.966, 11.398], [6.544, 9.407, 9.867], [0.21, 8.219, 5.936], [8.56, 2.148, 9.331], [8.786, 9.761, 6.779], [3.634, 5.346, 9.506], [6.623, 9.384, 8.204], [3.448, 2.837, 8.948], [7.683, 5.137, 8.61], [4.531, 8.333, 11.782], [4.848, 4.446, 7.332], [6.923, 8.059, 5.854], [3.56, 4.6, 5.078], [10.234, 6.365, 9.422], [5.05, 4.574, 11.659], [0.083, 6.417, 7.843], [1.542, 10.306, 9.315], [8.781, 2.547, 7.804], [7.427, 8.204, 10.563], [2.56, 4.633, 11.884], [9.425, 9.01, 13.539], [3.618, 9.238, 12.736], [0.452, 0.403, 5.676], [1.251, 1.06, 12.564], [10.4, 6.648, 6.233], [6.131, 1.59, 6.357], [0.751, 5.49, 10.295], [7.168, 2.946, 11.494], [1.228, 3.154, 5.281], [0.952, 4.694, 11.711], [7.602, 1.926, 6.916], [0.953, 1.858, 6.242], [10.189, 7.832, 10.068], [5.069, 4.354, 5.725], [8.766, 5.76, 9.608], [5.038, 9.134, 10.432], [0.09, 7.757, 18.114], [2.431, 1.623, 6.852], [10.278, 2.245, 7.296], [0.279, 1.64, 11.418], [7.931, 1.69, 10.752], [3.51, 1.493, 8.044], [5.62, 2.829, 5.405], [5.017, 1.381, 7.51], [7.279, 7.385, 11.994], [6.582, 4.444, 11.193], [8.871, 6.285, 5.746], [3.751, 5.391, 11.128], [0.757, 1.069, 9.959], [7.275, 6.494, 6.088], [7.335, 5.75, 11.833], [0.563, 8.428, 11.29], [2.263, 4.556, 7.342], [8.531, 4.134, 7.672], [7.013, 0.381, 10.436], [10.399, 9.663, 6.609], [6.222, 5.468, 5.333], [3.064, 0.186, 8.853], [1.161, 7.422, 12.35], [7.186, 9.444, 6.668], [2.314, 6.62, 14.561], [4.013, 10.166, 23.909], [4.03, 1.352, 20.162], [9.414, 7.586, 19.73], [9.25, 2.519, 21.908], [7.51, 7.725, 23.864], [7.515, 10.168, 23.912], [5.761, 3.766, 23.492], [8.051, 0.734, 18.357], [7.512, 1.108, 22.387], [6.075, 4.843, 17.45], [4.441, 0.011, 17.582], [4.011, 2.473, 23.859], [2.512, 0.061, 13.628], [4.016, 6.353, 22.386], [9.262, 10.489, 22.098], [1.896, 0.157, 15.501], [4.01, 4.916, 23.917], [10.495, 6.088, 15.653], [2.256, 2.512, 21.907], [0.516, 4.912, 23.922], [9.258, 7.766, 21.906], [5.764, 10.49, 22.095], [6.265, 1.992, 18.012], [7.437, 7.1, 20.155], [4.129, 6.642, 20.163], [2.286, 2.794, 19.811], [9.065, 9.72, 19.365], [0.684, 1.14, 20.204], [5.765, 9.018, 23.484], [5.758, 2.516, 21.904], [4.183, 5.511, 18.214], [7.511, 4.917, 23.921], [9.192, 3.853, 19.83], [7.374, 6.762, 16.66], [0.506, 2.47, 23.862], [9.26, 3.767, 23.496], [5.672, 8.053, 19.835], [5.764, 5.237, 22.102], [5.89, 8.894, 15.61], [7.512, 6.356, 22.392], [0.586, 6.547, 20.372], [3.475, 4.712, 16.574], [2.266, 9.015, 23.484], [0.516, 6.35, 22.389], [0.414, 5.865, 17.479], [0.735, 3.89, 19.782], [2.272, 7.762, 21.9], [7.505, 2.474, 23.864], [4.02, 7.723, 23.857], [9.264, 5.24, 22.109], [2.138, 7.805, 19.725], [4.012, 1.104, 22.384], [0.994, 1.576, 16.41], [1.955, 9.588, 18.525], [9.936, 1.63, 15.198], [8.693, 10.237, 14.353], [0.521, 7.721, 23.856], [7.849, 4.489, 16.02], [2.264, 5.234, 22.099], [9.263, 9.019, 23.489], [7.266, 1.192, 20.214], [0.085, 8.397, 14.466], [0.514, 10.162, 23.915], [5.89, 2.746, 19.846], [6.723, 2.881, 16.306], [2.332, 1.592, 18.19], [2.26, 10.486, 22.096], [0.511, 1.102, 22.389], [2.262, 3.766, 23.492], [3.953, 9.213, 19.885], [5.765, 7.765, 21.9], [2.321, 6.363, 18.26], [8.912, 2.538, 18.454], [1.26, 3.797, 16.862], [0.55, 9.0, 20.416], [3.964, 2.371, 14.797], [7.224, 4.094, 20.168], [10.226, 0.472, 17.656], [3.883, 1.432, 13.863], [0.805, 6.69, 14.088], [4.035, 3.87, 19.418], [6.798, 9.267, 18.285], [9.3, 5.544, 18.721], [0.345, 10.261, 19.213], [5.146, 2.884, 15.215], [2.499, 3.862, 16.273], [7.14, 5.404, 16.725], [6.351, 8.188, 16.933], [0.299, 5.211, 13.097], [7.824, 1.123, 16.113], [5.086, 7.372, 17.913], [2.73, 2.773, 15.419], [3.474, 0.145, 18.804], [8.857, 0.813, 15.168], [8.367, 7.853, 13.096]]}, "structure_after_r2SCAN": {"cell_angstrom": [10.5, 10.5, 29.0], "elements": "O O O O O O Si O O O O Si O Si O O O O O O Si Si O O O Si O O Si Si O O Si O O O Si Si O O O Si O Si O Si O O O O O Si Si Si O O Si Si O Si O Si O Si O O O Si O O O Si O O O Hf O O O Hf Hf Hf O O O Hf Hf O O O O O O O O O O O Hf O O Hf O Hf O Hf O O Hf Hf O O Hf O O Hf Hf Hf O O O O O Hf Hf Hf O O O O O O Hf O O O Hf Hf O O Hf Hf O O O O O O B O O O V O O O V O B B V O O O O V B O", "tags": "100011010110110101000100011010111101001101001011100110001101101100100010121122221211212212122221111112212112212121122112222121111212211211122212111111111111111111111111", "positions_angstrom": [[0.286, 3.219, 11.276], [0.661, 9.747, 8.054], [6.392, 0.08, 5.79], [7.056, 6.276, 7.679], [9.197, 1.254, 11.659], [6.571, 4.471, 9.551], [3.548, 4.322, 8.301], [1.801, 9.21, 10.479], [1.014, 5.761, 5.431], [10.262, 9.437, 12.138], [5.945, 7.817, 12.582], [2.032, 4.522, 5.73], [3.848, 6.846, 11.476], [6.559, 9.353, 9.846], [0.21, 8.219, 5.936], [8.559, 2.107, 9.325], [8.786, 9.761, 6.779], [3.653, 5.341, 9.512], [6.623, 9.384, 8.204], [3.448, 2.837, 8.948], [7.683, 5.137, 8.61], [4.6, 8.228, 11.767], [4.848, 4.446, 7.332], [6.923, 8.059, 5.854], [3.56, 4.6, 5.078], [10.239, 6.346, 9.408], [5.05, 4.445, 11.649], [0.083, 6.417, 7.843], [1.553, 10.286, 9.293], [8.781, 2.547, 7.804], [7.466, 8.148, 10.514], [2.55, 4.52, 11.834], [9.514, 8.907, 13.482], [3.673, 9.129, 12.702], [0.452, 0.403, 5.676], [1.29, 1.137, 12.484], [10.4, 6.648, 6.233], [6.131, 1.59, 6.357], [0.783, 5.468, 10.246], [7.181, 2.884, 11.483], [1.228, 3.154, 5.281], [0.949, 4.63, 11.629], [7.602, 1.926, 6.916], [0.953, 1.858, 6.242], [10.222, 7.804, 10.083], [5.069, 4.354, 5.725], [8.769, 5.753, 9.618], [5.061, 9.017, 10.403], [0.35, 7.692, 17.877], [2.431, 1.623, 6.852], [10.278, 2.245, 7.296], [0.254, 1.625, 11.354], [7.929, 1.627, 10.73], [3.51, 1.493, 8.044], [5.62, 2.829, 5.405], [5.017, 1.381, 7.51], [7.337, 7.318, 11.933], [6.583, 4.372, 11.173], [8.871, 6.285, 5.746], [3.769, 5.292, 11.127], [0.741, 1.03, 9.924], [7.275, 6.494, 6.088], [7.324, 5.682, 11.821], [0.65, 8.38, 11.264], [2.263, 4.556, 7.342], [8.531, 4.134, 7.672], [7.006, 0.317, 10.451], [10.399, 9.663, 6.609], [6.222, 5.468, 5.333], [3.064, 0.186, 8.853], [1.237, 7.35, 12.316], [7.186, 9.444, 6.668], [2.315, 6.435, 14.558], [4.111, 10.166, 23.565], [4.136, 1.342, 19.83], [9.516, 7.606, 19.387], [9.347, 2.52, 21.564], [7.607, 7.726, 23.52], [7.613, 10.169, 23.568], [5.858, 3.767, 23.148], [8.154, 0.744, 18.034], [7.61, 1.109, 22.043], [6.249, 4.84, 17.136], [4.563, 0.054, 17.254], [4.108, 2.473, 23.515], [2.614, 0.079, 13.393], [4.113, 6.354, 22.042], [9.36, 10.49, 21.754], [2.038, 0.178, 15.267], [4.107, 4.917, 23.573], [10.431, 5.974, 15.524], [2.353, 2.513, 21.562], [0.613, 4.913, 23.578], [9.355, 7.767, 21.562], [5.862, 10.49, 21.75], [6.371, 2.024, 17.695], [7.533, 7.121, 19.829], [4.272, 6.633, 19.837], [2.402, 2.812, 19.46], [9.192, 9.692, 18.965], [0.795, 1.158, 19.874], [5.862, 9.018, 23.14], [5.856, 2.517, 21.56], [4.342, 5.504, 17.901], [7.608, 4.918, 23.577], [9.285, 3.86, 19.533], [7.466, 6.786, 16.279], [0.603, 2.471, 23.518], [9.357, 3.768, 23.152], [5.772, 8.063, 19.489], [5.862, 5.238, 21.758], [5.938, 8.922, 15.298], [7.61, 6.357, 22.048], [0.684, 6.526, 20.052], [3.684, 4.627, 16.295], [2.364, 9.015, 23.14], [0.614, 6.351, 22.045], [0.545, 5.737, 17.268], [0.86, 3.924, 19.301], [2.369, 7.762, 21.556], [7.602, 2.475, 23.52], [4.117, 7.724, 23.513], [9.361, 5.241, 21.765], [2.192, 7.788, 19.335], [4.11, 1.104, 22.04], [1.099, 1.625, 16.071], [2.047, 9.606, 18.168], [10.015, 1.593, 14.908], [8.753, 10.114, 14.28], [0.618, 7.722, 23.512], [7.969, 4.508, 15.636], [2.361, 5.235, 21.755], [9.361, 9.02, 23.145], [7.367, 1.184, 19.892], [0.126, 8.272, 14.45], [0.611, 10.162, 23.571], [5.998, 2.764, 19.51], [6.831, 2.928, 15.983], [2.442, 1.595, 17.865], [2.358, 10.487, 21.752], [0.609, 1.103, 22.045], [2.359, 3.767, 23.148], [4.036, 9.212, 19.522], [5.862, 7.766, 21.556], [2.478, 6.293, 17.962], [9.012, 2.565, 18.152], [1.436, 3.787, 16.507], [0.629, 9.017, 20.091], [4.113, 2.367, 14.426], [7.331, 4.102, 19.874], [10.335, 0.516, 17.357], [4.048, 1.397, 13.525], [0.832, 6.59, 14.006], [4.166, 3.867, 19.129], [6.885, 9.275, 17.959], [9.358, 5.56, 18.446], [0.492, 10.279, 18.862], [5.287, 2.889, 14.861], [2.684, 3.839, 15.922], [7.282, 5.422, 16.362], [6.456, 8.205, 16.59], [0.296, 5.145, 13.019], [7.92, 1.138, 15.881], [5.202, 7.372, 17.573], [2.875, 2.78, 15.032], [3.59, 0.156, 18.473], [8.944, 0.768, 14.959], [8.484, 7.756, 12.988]]}, "run_times": ["melt and quench of 2 cells with the learned potential PET-MAD, 64 runs (168 atoms): 3,073 to 8,856 s each on 4 vCPUs (AMD EPYC, Intel Xeon).", "r²SCAN relaxation, 128 runs (168 atoms): 133 to 904 s each on 16 vCPUs (AMD EPYC, Intel Xeon).", "HSE06 single point, 4 runs (168 atoms): 426 to 1,150 s each on 16 vCPUs (AMD EPYC, Intel Xeon)."]}